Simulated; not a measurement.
{"formula": "Y4Sc3Pd2", "space_group": "C2/m", "property": "a calculation that gave no result", "of": {"calculation": "a calculation of field gradients", "settings": {"element": "Sc", "spin_orbit": false}}, "method": {"name": "a calculation of field gradients, for the crystal as relaxed in r²SCAN", "program": "dft"}, "notes": ["The remaining notes are on the crystal's structure and ground state.", "r²SCAN can give a metal moments that are too large, or that the real one lacks, and can choose the wrong order."], "structure": {"cell": {"a": 16.523, "b": 3.578, "c": 8.791, "beta": 114.09}, "sites": [["Y", "4i", 0.2363, 0, 0.1693], ["Y", "4i", 0.3761, 0, 0.6164], ["Sc", "2a", 0, 0, 0], ["Sc", "4i", 0.0678, 0, 0.6821], ["Pd", "4i", 0.3914, 0, 0.0616]], "relaxed_in": "r²SCAN", "starting_structure": "a calculated one from the Alexandria database"}, "ground_state": {"method": "r²SCAN", "program": "dft", "energy_above_hull_meV_per_atom": 80, "magnetic_order": "antiferromagnetic"}, "notes_on_the_results": {"notes": ["The electrons settled in another state when they were calculated again."]}, "run_times": {"this_calculation": ["r²SCAN single point with electric field gradients, 3 runs (9 atoms, spin-polarised): from 12 min (864 k-points) to 32 min (1,920 k-points) on 32 vCPUs, summing to 70 min.", "r²SCAN single point with electric field gradients (9 atoms, 864 k-points, spin-polarised): 43 min on 16 vCPUs (AMD EPYC).", "Together these used 49 vCPU-hours."]}}